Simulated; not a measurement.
{"formula": "ZnIr2Se4", "space_group": "Fd-3m", "property": "infrared spectrum", "method": {"name": "r²SCAN, from the harmonic vibrations at Γ and the Born charges", "program": "dft", "known_error": "In our tests of r²SCAN on 200 measured infrared and Raman lines of 41 crystals, half of the frequencies were within 1.6% and nine in ten within 7%, soft ones worst, but no intensity was compared with a measurement."}, "notes": ["By symmetry, the optical modes are A1g + Eg + 3T2g, seen in Raman spectra alone; 4T1u, seen in infrared spectra alone; and 2A2u + 2Eu + T1g + 2T2u, seen in neither.", "Only a few kinds of bond are examined in naming a mode's motion, so it may also stretch others.", "The lines are at their harmonic, transverse frequencies. Stability away from Γ wasn't calculated. Intensities are areas, averaged over directions and for a mole of the formula as it's written. A relative one has the largest as 100, and is null where symmetry forbids the line. Only the main shares of the kinetic energy are given.", "The values leave out spin–orbit coupling."], "caution": "Some of these results are doubtful; see the notes after them.", "structure": {"origin_choice": 2, "cell": {"a": 10.5}, "sites": [["Zn", "8a", 0.125, 0.125, 0.125], ["Ir", "16d", 0.5, 0.5, 0.5], ["Se", "32e", 0.2632, 0.2632, 0.2632]], "relaxed_in": "r²SCAN", "starting_structure": "a calculated one from the Open Quantum Materials Database"}, "values": {"infrared_active_lines": 4, "strongest_line_cm-1": 166, "its_intensity_km_per_mol": 68.4, "total_intensity_km_per_mol": 217, "highest_polar_longitudinal_frequency_cm-1": 251, "lines": [{"frequency_cm-1": 90, "symmetry": "T2u", "relative_intensity": null, "raman_active": false, "kinetic_energy": "Ir 67%, Se 33%"}, {"frequency_cm-1": 109, "symmetry": "T1u", "relative_intensity": 97, "raman_active": false, "kinetic_energy": "Zn 57%, Ir 25%, Se 18%"}, {"frequency_cm-1": 110, "symmetry": "T2g", "relative_intensity": null, "raman_active": true, "kinetic_energy": "Zn 77%, Se 23%"}, {"frequency_cm-1": 156, "symmetry": "Eu", "relative_intensity": null, "raman_active": false, "kinetic_energy": "Ir 82%, Se 18%"}, {"frequency_cm-1": 166, "symmetry": "T1u", "relative_intensity": 100, "raman_active": false, "kinetic_energy": "Ir 64%, Zn 26%"}, {"frequency_cm-1": 182, "symmetry": "T1g", "relative_intensity": null, "raman_active": false, "kinetic_energy": "Se 100%", "motion": "stretches Ir–Se"}, {"frequency_cm-1": 192, "symmetry": "Eg", "relative_intensity": null, "raman_active": true, "kinetic_energy": "Se 100%", "motion": "stretches Ir–Se"}, {"frequency_cm-1": 204, "symmetry": "A2u", "relative_intensity": null, "raman_active": false, "kinetic_energy": "Ir 84%, Se 16%", "motion": "stretches Ir–Se"}, {"frequency_cm-1": 217, "symmetry": "Eu", "relative_intensity": null, "raman_active": false, "kinetic_energy": "Se 82%, Ir 18%", "motion": "stretches Ir–Se"}, {"frequency_cm-1": 221, "symmetry": "T2g", "relative_intensity": null, "raman_active": true, "kinetic_energy": "Se 84%, Zn 16%"}, {"frequency_cm-1": 221, "symmetry": "T2u", "relative_intensity": null, "raman_active": false, "kinetic_energy": "Se 67%, Ir 33%", "motion": "stretches Ir–Se"}, {"frequency_cm-1": 224, "symmetry": "T1u", "relative_intensity": 62, "raman_active": false, "kinetic_energy": "Se 74%, Ir 18%", "motion": "stretches Ir–Se and Zn–Se"}, {"frequency_cm-1": 225, "symmetry": "A2u", "relative_intensity": null, "raman_active": false, "kinetic_energy": "Se 84%, Ir 16%"}, {"frequency_cm-1": 236, "symmetry": "T2g", "relative_intensity": null, "raman_active": true, "kinetic_energy": "Se 93%"}, {"frequency_cm-1": 246, "symmetry": "A1g", "relative_intensity": null, "raman_active": true, "kinetic_energy": "Se 100%"}, {"frequency_cm-1": 250, "symmetry": "T1u", "relative_intensity": 57, "raman_active": false, "kinetic_energy": "Se 56%, Ir 42%", "motion": "stretches Ir–Se"}]}, "ground_state": {"method": "r²SCAN", "program": "dft", "energy_above_hull_meV_per_atom": 25, "magnetic_order": "none"}, "notes_on_the_results": {"notes": ["The second strongest line, at 109 cm⁻¹, is 97% as strong as the strongest, so a small error could make them change places.", "The Born charges, as means over directions and each element's atoms, are 1.93 for Zn, 0.07 for Ir and −0.52 for Se. A line's dipole needn't follow from the mean Born charges, since their principal values run from −0.24 to 0.70 for Ir. A flat surface's strongest phonon polariton, at which the permittivity is −1, lies at 168 cm⁻¹.", "The remaining notes are on the crystal's structure and ground state.", "At its size, the gap in r²SCAN is typically 20 to 40% too narrow, by our tests, and can be under half the real one."]}, "run_times": {"this_property": ["r²SCAN DFPT Γ-point phonons, permittivity and Born charges with their ground state (14 atoms, 5×5×5 k-mesh, further k-points of its own for the field's response): 2.6 min on 16 vCPUs (Intel Xeon)."]}}